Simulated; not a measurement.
{"formula": "La2Pt4CuZn3", "space_group": "P-4m2", "property": "Bader charges", "method": {"name": "r²SCAN, with Bader's analysis of the density", "program": "our DFT code", "known_error": "In our tests on over 100 crystals, our DFT code's and VASP's mean charges of an element differed by 0.01 e in the median, and by about 0.3 e at most, in perchlorates, where our DFT code's match a calculation with all the electrons."}, "notes": ["Sites are numbered by element in the order of the structure's list, and are given only where an element's atoms differ by 0.05 e or more.", "A Bader charge is not an oxidation state: in a salt it's usually smaller, and in an alloy it also counts how the atoms share the space.", "Our own script averages the atoms' charges, and gives any maximum of the density on a bond between two like atoms of a non-metal or metalloid to those atoms.", "Electrons between the atoms, as in an electride, count as an atom's unless the density has a maximum there.", "The values leave out spin–orbit coupling."], "structure": {"cell": {"a": 4.184, "c": 10.798}, "sites": [["La", "2g", 0, 0.5, 0.251], ["Pt", "1a", 0, 0, 0], ["Pt", "1b", 0.5, 0.5, 0], ["Pt", "2g", 0, 0.5, 0.638], ["Cu", "1c", 0.5, 0.5, 0.5], ["Zn", "1d", 0, 0, 0.5], ["Zn", "2g", 0, 0.5, 0.8694]], "relaxed_in": "r²SCAN", "starting_structure": "a calculated one from the Alexandria database"}, "values": {"mean_charges_e": {"La": 1.69, "Pt": -1.09, "Cu": 0.07, "Zn": 0.31}, "charges_of_unlike_sites_e": {"Pt1": -0.86, "Pt2": -0.86, "Pt3": -1.33}, "mean_basin_volumes_Å3": {"La": 21.0, "Pt": 23.4, "Cu": 14.0, "Zn": 13.1}}, "ground_state": {"method": "r²SCAN", "program": "our DFT code", "energy_above_hull_meV_per_atom": 40, "magnetic_order": "none"}, "run_times": {"this_property": ["Our DFT code, r²SCAN single point with Bader charges (10 atoms, 432 k-points): 47 s on 4 vCPUs (AMD EPYC)."]}}